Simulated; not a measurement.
{"compound": "Mg(C5Me5)(C2H12B2N)(thf)", "formula": "C16H35B2MgNO", "g_per_mol": 303.4, "ligands_with_charges_guessed_from_their_bond_lengths": {"C5Me5": "Cc1c(C)c(C)[c-](C)c1C, bound by 5 C", "C2H12B2N": "[BH3-][N+]([BH3-])(C)C, bound by 2 B and 2 H", "thf": "C1CCOC1, bound by 1 O"}, "crystal": "The start is a measured structure (at 193 K, Do Young Kim and Gregory S. Girolami, 2010, doi:10.1021/ic1000667; COD 4315587). As it's used here, it's in P2_1/c and is made of molecules, with 4 C16H35B2MgNO in a primitive cell.", "method": "Plane-wave PAW DFT in VASP 6.6.1, at 520 eV, without spin–orbit coupling. rev-vdW-DF2 relaxed the crystal, with its cell and in its starting symmetry unless a mode at Γ proved clearly unstable, and the free molecule. r²SCAN-D4, r²SCAN+rVV10 and, in all but the dearest crystals, PBE0-D4 are single points on those structures. The compound is taken to stay this crystal and to evaporate whole: melting, other crystal forms, the loss of a ligand and decomposition weren't calculated, so a value doesn't show that it can be sublimed. Each molecule is in a cube that keeps it over 9 Å from its images, with a dipole correction. The crystal's k-mesh is 2×2×1 for its energies, in a primitive cell of 10.8×11.7×15.0 Å, and repeats over at least 10.5 Å for its relaxation. PBE0's exact exchange is cut off at 7 Å in both phases. No larger or smaller molecule was tried in the vapour. Every method shares rev-vdW-DF2's harmonic vibrations. The crystal has no thermal expansion or disorder, which overstates the entropy of sublimation and the pressure. The gas is ideal, with one conformer and any mirror image. Above its melting point the real pressure is the liquid's, which is lower. The vibrations come from finite differences, of 0.007 Å in the gas and 0.007 Å in the crystal, in a cell of 224 atoms at one k-point, with Phonopy and no dipole–dipole correction. Imaginary modes count as real, and none as under 8 cm⁻¹. By our own approximation, each group that can turn has a weak further spring, so that its entropy tends to a free rotor's and doesn't grow without limit.", "known_errors": ["In a check against measurements, rev-vdW-DF2 met our marks for enthalpies and temperatures, but missed our mark for changes between like compounds. They're mostly halides, carbonyls, cyclopentadienyls and β-diketonates, with no amide or alkoxide. Some vibrations, single points and gases' shapes were redone after its first scores.", "On 69 measured crystals the enthalpy's mean error was 13% in rev-vdW-DF2, 13% in r²SCAN-D4, 19% in r²SCAN+rVV10 and 11% in PBE0-D4, with biases of +8%, +3%, +17% and +3%. Part of that is the measurements', as two of one compound differ by 13% on average, in the 39 that have several. In rev-vdW-DF2 the change between 92 like pairs was off by 14 kJ/mol (81% of its mean size), with the right sign in 40 of the 53 changes of 10 kJ/mol or more.", "On 29, the kelvins at which a measured pressure is reached were off by 8%, 12%, 8% and 12%, in that order of methods, and the pressures by a mean 1.0, 1.6, 1.0 and 1.7 powers of ten. For the 16 metal-organics, hypothetical packings included, log10 of the calculated pressure over the measured one averaged +1.2, +1.9, +0.1 and +2.4, and 9 M(acac)3's entropies of sublimation were 12 to 20% too high, which r²SCAN+rVV10's high enthalpies offset.", "Hypothetical packings were off by 24% in 25 enthalpies and 15% in 6 temperatures, in rev-vdW-DF2. The worst temperature, ZrBr4's, was off by -44%.", "A second DFT program, our DFT code, repeated 44 early crystals' static energies on the same structures. It differed by a mean 1.5% in r²SCAN+rVV10, but was always lower in rev-vdW-DF2: by 4 to 7% for compounds with carbon, and by up to 18% for halides.", "In small crystals, 680 eV (six tested) or finer grids (five) moved the static energies by 0.6% at most. Another 3 Å on the least vacuum and the mesh's least repeat (eleven) moved them by up to 0.3%, or 2% in SbI3. A larger cell for the vibrations moved six crystals' entropies by up to 1.6%, and their lowest optical modes by up to 7%, but in 39 whose first cell had forces of over 0.04 eV/Å it moved the entropy by up to 6%, and in 17 of those a low mode by 10 to 58%. ", "For a random 30 early molecules of over 35 atoms, a longer search of the gas's shapes, from another seed, gained at most 0.6 kJ/mol (0.3% of the static energy). "], "spin": {"net_unpaired_electrons": "0", "about": "No other spin of the crystal's own molecule was calculated."}, "sublimation": [{"change": "Mg(C5Me5)(C2H12B2N)(thf), crystal → Mg(C5Me5)(C2H12B2N)(thf), gas", "static_energy_kJ_per_mol": {"rev-vdW-DF2": 136.7, "r²SCAN-D4": 119.0, "r²SCAN+rVV10": 138.7, "PBE0-D4": 110.3, "range": "28.4 kJ/mol, 23% of their mean size"}, "enthalpy_at_298_K_kJ_per_mol": {"rev-vdW-DF2": 132.0, "r²SCAN-D4": 114.3, "r²SCAN+rVV10": 134.0, "PBE0-D4": 105.6, "range": "28.4 kJ/mol, 23% of their mean size"}, "entropy_at_298_K_and_1_bar_J_per_mol_K": 246, "zero_point_change_kJ_per_mol": -4.1}], "vapour_pressure_over_the_crystal": {"°C": [25, 125, 175, 225], "log10_Pa": {"r²SCAN-D4": [-2.2, 2.8, 4.4, 5.7], "r²SCAN+rVV10": [-5.6, 0.2, 2.2, 3.7], "PBE0-D4": [-0.7, 5.5, 6.7]}, "K_at_which_it_is_133_Pa_(1_Torr)": {"rev-vdW-DF2": 440, "r²SCAN-D4": 381, "r²SCAN+rVV10": 447, "PBE0-D4": 351, "range": "96 K, 24% of their mean size"}}, "parts_of_the_first_static_energy_kJ_per_mol": {"parting_the_rigid_molecules_in_rev-vdW-DF2": 145.9, "their_relaxing_in_the_gas_in_rev-vdW-DF2": -9.3, "the_D4_term_of_r²SCAN-D4": 74.2, "the_D4_term_of_PBE0-D4": 118.6}, "in_rev-vdW-DF2": {"mean_bonds_Å": {"measured": {"Mg–O": 2.055, "Mg–C": 2.385, "Mg–B": 2.544}, "relaxed_crystal": {"Mg–O": 2.086, "Mg–C": 2.407, "Mg–B": 2.507}, "gas": {"Mg–O": 2.162, "Mg–C": 2.372, "Mg–B": 2.479}}, "crystal": {"density_g_per_cm3": 1.08, "short_contacts_between_molecules_Å": {"C···H": 2.59, "C···B": 3.36, "B···H": 2.95}, "lowest_optical_modes_at_Γ_cm-1": "25 30 31 32 37 39 40 43 43 44 47 50", "space_group": "P2_1/c", "hall_symbol": "-P 2ybc", "cell_Å_and_degrees": [10.777, 14.96, 14.627, 90.0, 127.677, 90.0], "fractional_sites": "Mg 0.2269 0.5999 0.2712; O 0.1370 0.4714 0.2482; N 0.4960 0.5778 0.2564; C 0.8180 0.6472 0.1108; C 0.0299 0.7959 0.1087; C 0.0152 0.5712 0.3718; C 0.3433 0.8162 0.3598; C 0.3381 0.6764 0.5254; C 0.2155 0.3878 0.3067; C 0.9924 0.4455 0.1365; C 0.1935 0.3305 0.2119; C 0.0294 0.3576 0.1032; C 0.5478 0.4925 0.2377; C 0.5948 0.6510 0.2640; C 0.9831 0.6718 0.2114; C 0.0755 0.7398 0.2101; C 0.0682 0.6402 0.3279; C 0.2173 0.7497 0.3245; C 0.2139 0.6876 0.3976; B 0.5153 0.5752 0.3731; B 0.3183 0.5961 0.1504; H 0.7331 0.6996 0.0930; H 0.7796 0.5847 0.1263; H 0.8029 0.6383 0.0295; H 0.9115 0.7790 0.0306; H 0.0290 0.8679 0.1254; H 0.1112 0.7881 0.0870; H 0.1117 0.5262 0.4356; H 0.9206 0.5289 0.3014; H 0.9701 0.6019 0.4151; H 0.4549 0.7993 0.4439; H 0.3115 0.8845 0.3683; H 0.3664 0.8201 0.2960; H 0.3138 0.7171 0.5759; H 0.4539 0.6977 0.5519; H 0.3489 0.6062 0.5521; H 0.1558 0.3587 0.3397; H 0.3372 0.4036 0.3792; H 0.9588 0.5007 0.0758; H 0.9003 0.4364 0.1470; H 0.1993 0.2589 0.2308; H 0.2849 0.3462 0.2022; H 0.9418 0.3065 0.0812; H 0.0282 0.3665 0.0280; H 0.5299 0.4952 0.1551; H 0.4778 0.4374 0.2345; H 0.6727 0.4805 0.3091; H 0.7180 0.6399 0.3388; H 0.5545 0.7147 0.2748; H 0.5839 0.6534 0.1841; H 0.4810 0.6495 0.3872; H 0.6482 0.5550 0.4548; H 0.2391 0.5324 0.1419; H 0.3027 0.6053 0.0614; H 0.4247 0.5179 0.3625; H 0.2787 0.6659 0.1716"}, "gas": {"Mg(C5Me5)(C2H12B2N)(thf)": {"search": "The learned potential OrbMol-v2 relaxed 24 shaken starts, with any groups turned, and no other isomer tried. DFT relaxed the shape that it has in the crystal's start, and the potential's lowest. They ended within 0.3 kJ/mol. One ring was then turned halfway to its next atom and it was relaxed again, which gained under 0.3 kJ/mol, if anything.", "ligand_atoms_at_bonding_distance": "Mg has 2 B and 5 C and 3 H and 1 O", "dipole_D": 5.32, "symmetry_within_0.3_Å": {"symmetry_number": 1}, "lowest_modes_cm-1": "18 39 53 55 63 70 79 84 87 92 96 101", "structure_Å": "Mg -0.132 0.118 0.113; O 1.292 -0.984 -1.083; N -1.944 -2.011 1.271; C 0.987 2.027 -2.541; C 2.900 1.770 -0.024; C -2.001 2.518 -1.472; C 1.110 2.098 2.622; C -1.902 2.563 1.708; C 1.012 -1.573 -2.379; C 2.399 -1.760 -0.553; C 1.136 -3.084 -2.158; C 2.073 -3.210 -0.925; C -1.807 -3.466 1.018; C -3.103 -1.791 2.174; C 0.545 2.038 -1.108; C 1.409 1.922 0.029; C -0.782 2.273 -0.631; C 0.613 2.085 1.206; C -0.739 2.303 0.798; B -2.196 -1.238 -0.100; B -0.625 -1.450 1.968; H 1.852 1.362 -2.698; H 1.297 3.032 -2.883; H 0.186 1.695 -3.221; H 3.221 1.177 -0.896; H 3.410 2.748 -0.101; H 3.300 1.276 0.877; H -2.902 2.060 -1.033; H -1.888 2.106 -2.487; H -2.209 3.597 -1.584; H 0.399 1.615 3.311; H 1.266 3.129 2.989; H 2.072 1.573 2.724; H -2.031 3.641 1.916; H -1.778 2.061 2.681; H -2.849 2.206 1.271; H 1.763 -1.196 -3.097; H 0.013 -1.238 -2.688; H 2.455 -1.567 0.526; H 3.327 -1.407 -1.038; H 1.541 -3.586 -3.047; H 0.149 -3.520 -1.943; H 2.986 -3.780 -1.146; H 1.555 -3.709 -0.093; H -2.719 -3.850 0.535; H -1.632 -3.997 1.966; H -0.951 -3.632 0.351; H -2.935 -2.311 3.129; H -4.022 -2.164 1.698; H -3.204 -0.714 2.362; H -2.299 -0.044 0.169; H -3.192 -1.634 -0.671; H 0.314 -1.646 1.188; H -0.388 -2.012 3.018; H -1.213 -1.440 -0.821; H -0.793 -0.247 2.151"}}}, "run_times": ["r²SCAN single point on a molecule, to choose its spin, in VASP (56 atoms): 64 s on 16 vCPUs (AMD EPYC).", "rev-vdW-DF2 relaxation of a crystal and its cell in VASP (224 atoms): 1,288 s on 32 vCPUs (AMD EPYC).", "rev-vdW-DF2 force constants of a crystal by finite differences in VASP, 7 runs (224 atoms): 2,036 to 2,965 s each on 32 vCPUs (AMD EPYC, Intel Xeon).", "phonons and free energies from the force constants, in Phonopy (224 atoms): 11 s on 4 vCPUs (AMD EPYC).", "single points on a crystal, up to r²SCAN+rVV10, in VASP (224 atoms): 666 s on 32 vCPUs (AMD EPYC).", "single points on a crystal, up to PBE0, in VASP (224 atoms): 6,184 s on 32 vCPUs (AMD EPYC).", "rev-vdW-DF2 single point on a molecule in its crystal's shape, in VASP (56 atoms): 231 s on 16 vCPUs (Intel Xeon).", "a search of a molecule's shapes, with the learned potential OrbMol-v2 (56 atoms): 184 s on 8 vCPUs (AMD EPYC).", "rev-vdW-DF2 relaxation of a molecule in VASP, 3 runs (56 atoms): 904 to 1,492 s each on 16 vCPUs (AMD EPYC).", "rev-vdW-DF2 force constants of a molecule by finite differences in VASP, 6 runs (56 atoms): 1,711 to 2,875 s each on 16 vCPUs (AMD EPYC, Intel Xeon).", "single points on a molecule, up to r²SCAN+rVV10, in VASP (56 atoms): 350 s on 16 vCPUs (AMD EPYC).", "single points on a molecule, up to PBE0, in VASP (56 atoms): 520 s on 16 vCPUs (AMD EPYC)."]}